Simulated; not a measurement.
{"formula": "K3Zn2NiF9", "space_group": "P-3m1", "property": "band gap", "method": {"name": "HSE06, without phonons or spin–orbit coupling", "program": "dft", "known_error": "In our tests on 44 magnetic insulators of 3d metals, HSE06 missed the measured gap, mostly an edge of absorption, by 0.7 eV on average, and was usually too wide."}, "notes": ["Whether the gap is direct is judged in the zone of the magnetic cell, which is twice as large as the crystal's primitive cell and folds its bands.", "Excitations within a partly filled d shell can absorb light far below this gap.", "The remaining notes are on the crystal's structure and ground state.", "r²SCAN+U can choose the wrong magnetic order, or give one to a crystal that really has none."], "values": {"band_gap_eV": 6.27, "gap_type": "indirect", "least_direct_gap_eV": 6.35, "sizes_of_the_largest_moments_within_atomic_spheres_μB": {"Ni": 1.76}}, "structure": {"cell": {"a": 5.705, "c": 6.988}, "sites": [["K", "1a", 0, 0, 0], ["K", "2d", "1/3", "2/3", 0.3343], ["Zn", "2d", "1/3", "2/3", 0.8325], ["Ni", "1b", 0, 0, 0.5], ["F", "3e", 0.5, 0, 0], ["F", "6i", 0.166, 0.834, 0.6656]], "relaxed_in": "r²SCAN+U (U = 2.4 eV on Ni)", "starting_structure": "a calculated one from the Alexandria database"}, "ground_state": {"method": "r²SCAN+U", "program": "dft", "energy_above_hull_meV_per_atom": 2, "band_gap_eV": 4.8, "magnetic_order": "antiferromagnetic"}, "run_times": {"this_property": ["HSE06 single point with band energies (30 atoms, 16 k-points, bands at 6 k-points, spin-polarised): 80 s on 16 vCPUs (AMD EPYC)."]}}